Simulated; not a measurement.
{"formula": "UPtGa5", "space_group": "P4/mmm", "property": "surface energy and work function", "of": {"face": "(1 0 0)", "terminations": ["3 Ga, with UPtGa2 at 2.16 Å beneath it as cut", "UPtGa2, with 3 Ga at 2.16 Å beneath it as cut"]}, "method": {"name": "r²SCAN on a slab", "program": "dft", "known_error": "In our r²SCAN tests on four faces of Fe and Ni, work functions were 0.25 to 1.0 eV too low, and Fe's mean surface energy matched measurement; other magnets' are untested."}, "notes": ["The slab was started in the crystal's magnetic order, and no other was tried at the face.", "Its f electrons can settle in other orbitals than the crystal's, which isn't checked directly. In our tests that moved a metal's surface energy by about 0.1 J/m², and made an oxide's far too high.", "The surface stress is rough: in our test on one face of a metal, it went from 0.8 to 1.9 N/m with the mesh and the thickness.", "The moments are sizes, for each element's outermost atoms, however deep those lie. Each is within a sphere whose radius is about 0.4 of its atom's shortest bond, so a change in that bond at the face changes the value by that alone.", "The cut breaks 20.2 Ga–Ga (2.97 to 3.06 Å), 13.4 U–Ga (2.97 to 3.06 Å) and 6.7 Pt–Ga (2.57 Å) bonds per nm², for the two new faces together.", "The slab's two sides differ, so its energy and stress are their means, and any pair of numbers is in the order of the terminations.", "The slab is bare and stoichiometric. A learned potential (PET-OMat) chose its cut and starting positions, from which r²SCAN relaxed it, with its middle held. A reconstruction may have been missed, and no other thickness was tried.", "The values leave out spin–orbit coupling.", "The remaining notes are on the crystal's structure and ground state.", "A partly filled 5f shell has several states in r²SCAN, and a calculation can end in one that is up to 0.1 eV per atom above the lowest, with another gap and another ranking of the magnetic orders. In our tests, r²SCAN's volumes for metals with moments on uranium ran from 4% too small to 7% too large.", "DFT can miss strong correlation in the 5f bands of uranium, so the real states at the Fermi level may be quite different.", "r²SCAN can give a metal moments that are too large, or that the real one lacks, and can choose the wrong order."], "caution": "Some of these results are doubtful; see the notes after them.", "structure": {"cell": {"a": 4.327, "c": 6.873}, "sites": [["U", "1a", 0, 0, 0], ["Pt", "1b", 0, 0, 0.5], ["Ga", "1c", 0.5, 0.5, 0], ["Ga", "4i", 0, 0.5, 0.297]], "relaxed_in": "r²SCAN", "starting_structure": "a calculated one from the Materials Project", "slab": {"atoms": 42, "thickness_A": 13.0, "surface_cell": {"a": 8.12, "b": 8.12, "gamma": 115.6}}}, "values": {"mean_surface_energy_J_per_m2": 1.17, "work_function_eV": [4.51, 3.87], "mean_tensile_surface_stress_averaged_over_directions_N_per_m": 1.5, "outer_atoms_move_out_from_slab_middle_A": [{"Ga": {"least": -0.06, "greatest": 0.13}}, {"U": 0.0, "Pt": -0.15, "Ga": 0.18}], "moment_within_spheres_of_topmost_atoms_μB": [{"U": 2.25}, {"U": 2.49}], "their_moment_within_spheres_in_the_crystal_μB": [{"U": 2.18}, {"U": 2.18}]}, "ground_state": {"method": "r²SCAN", "program": "dft", "energy_above_hull_meV_per_atom": 0, "magnetic_order": "antiferromagnetic"}, "notes_on_the_results": {"notes": ["Those differ slightly, which adds to the error of any difference between the runs, and can by itself fail a check.", "The remaining notes are on the crystal's structure and ground state.", "The ground state's moments on uranium are the spins alone, without the orbital moments that spin–orbit coupling brings. The real moments on uranium, and their order, may be quite different, and in many such metals they vanish."]}, "run_times": {"this_property": ["The learned potential PET-OMat, first guess at the structure, which DFT may not use (14 atoms): 9 s on 4 vCPUs (AMD EPYC).", "The learned potential PET-OMat, screening and relaxations of candidate slabs, 3 runs (at most 96 atoms): from 31 s (1 face) to 3.9 min (12 faces) on 16 vCPUs, summing to 5.8 min.", "r²SCAN relaxation in a fixed cell, with its SCF unconverged (70 atoms, 12 k-points, spin-polarised, cell with vacuum): 62 min on 16 vCPUs (Intel Xeon).", "r²SCAN relaxation in a fixed cell (70 atoms, 12 k-points, spin-polarised, cell with vacuum, 7 steps): 4.9 h on 32 vCPUs (Intel Xeon).", "r²SCAN relaxation in a fixed cell, 2 runs (spin-polarised, cell with vacuum, 5 steps): 6.9 min (28 atoms, 36 k-points) and 11 min (42 atoms, 25 k-points) on 16 vCPUs.", "r²SCAN single point (70 atoms, 27 k-points, spin-polarised, cell with vacuum): 73 min on 32 vCPUs (Intel Xeon).", "r²SCAN single point, 2 runs (spin-polarised, cell with vacuum): 4.0 min (28 atoms, 81 k-points) and 18 min (42 atoms, 49 k-points) on 16 vCPUs.", "r²SCAN single point, 4 runs (spin-polarised): from 67 s (28 atoms, 81 k-points, cell with vacuum) to 2.5 min (14 atoms, 810 k-points) on 16 vCPUs, summing to 7.1 min.", "r²SCAN relaxation in a fixed cell (28 atoms, 36 k-points, spin-polarised, cell with vacuum, 6 steps): 59 s on 16 vCPUs (Intel Xeon).", "Together these used 226 vCPU-hours.", "These runs were for 4 cuts of its faces together."]}}